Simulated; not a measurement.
{"formula": "HfV2O7", "space_group": "Pa-3", "property": "thermal expansion", "method": {"name": "the quasi-harmonic approximation to first order (Grüneisen's relation), by finite displacements in r²SCAN", "program": "The DFT code for the forces and stresses, with our own scripts for the phonons and their sums", "known_error": "In our test of r²SCAN on 31 insulators without moments, mostly simple and all bonded in three dimensions, which left out unsettled results, the mean coefficient near 300 K was typically 9% from the measured one, and nine in ten were within 20%."}, "notes": ["The values leave out spin–orbit coupling.", "The remaining notes are on the crystal's structure and ground state.", "In our tests on thirteen oxides of pentavalent V, the gap in r²SCAN was from 13% narrower than the measured one to 30% wider, and more often wider."], "caution": "Some of these results are doubtful; see the notes after them.", "structure": {"cell": {"a": 8.874}, "sites": [["Hf", "4a", 0, 0, 0], ["V", "8c", 0.3854, 0.3854, 0.3854], ["O", "4b", 0.5, 0.5, 0.5], ["O", "24d", 0.0634, 0.7039, 0.4078]], "relaxed_in": "r²SCAN", "starting_structure": "a calculated one from the Materials Project"}, "values": {"mean_linear_expansion_at_300_K_1e-6_per_K": null}, "ground_state": {"method": "r²SCAN", "program": "dft", "energy_above_hull_meV_per_atom": 0, "magnetic_order": "none"}, "notes_on_the_results": {"notes": ["The expansion isn't settled, since at the wavevectors that were sampled some modes change so steeply with strain that by 300 K the terms which this first-order theory leaves out are large. The mode most at fault lies at 30 cm⁻¹, with 54% of its kinetic energy on O, and has a Grüneisen parameter of −39.8. Taken at face value it gives a mean linear coefficient of −20.7 × 10⁻⁶/K. The numbers that follow may be far off, and aren't counted as results. The phonons are frozen waves at one special wavevector, in a supercell of 80 atoms, with the crystal pulled and pushed by up to 0.8%. The wavevectors were chosen by the learned potentials PET-OMAD and PET-OMat, which give −17.5 and −14.4 × 10⁻⁶/K for the mean coefficient, on structures that the potentials relaxed and DFT didn't.", "At 300 K the mean linear coefficient is −20.7 × 10⁻⁶/K. The mean coefficient is −20.9 at 100 K, −21.2 at 200 K, −20.3 at 400 K, −19.9 at 500 K and −19.6 at 700 K. By 1000 K its mean length has changed by over 1.7%, beyond which this first-order theory isn't trusted. At face value, and if the crystal stays solid, it gives −19.3 at 1000 K, −19.2 at 1300 K and an average of −19.8 from 300 to 1000 K, which isn't counted as a result. The modes and the stiffness are kept as at 0 K, so above 300 K a real crystal's coefficient usually rises further than these do.", "At 300 K the coefficient is the mean Grüneisen parameter, −2.86, times the heat capacity, 1.75 J/(K cm³), over three times the bulk modulus, 80.5 GPa by Reuss's bound, all at the volume that zero-point motion gives at 0 K. The first two multiply to the thermal pressure coefficient, by which the pressure rises at fixed volume: −5.00 MPa/K. The full quasi-harmonic approximation, which lets the crystal soften as it swells, runs away by 300 K. Here the full approximation takes each frequency as a straight line in the strain. In our test on seven cubic crystals, a fifth to a third of its rise over the first-order value came from that simplification.", "The lowest third of the modes, at 123 cm⁻¹ on average and with 64% of their kinetic energy on O, have a Grüneisen parameter of −7.01, and add −22.1 × 10⁻⁶/K to the mean coefficient. For the middle third (293 cm⁻¹, 76% on O) those are 0.13 and 0.4, and for the highest (752 cm⁻¹, 70% on O) 0.81 and 1.1. Each parameter may be off by 0.4 or more.", "Modes with a negative Grüneisen parameter, which stiffen as the crystal swells, take 22.7 × 10⁻⁶/K from the mean coefficient, which is more than the rest adds. They lie at 56 cm⁻¹ on average, with 56% of their kinetic energy on O.", "Zero-point motion changes the static crystal's volume by +0.25%, and warming to 300 K by a further −1.72%, which makes 17.22 Å³ per atom. That takes the bulk modulus from the static crystal's 79.5 GPa to 73.5. The heat capacity at 300 K is 18.4 J/(K·mol of atoms) at constant volume, and 19.4 at constant pressure.", "The calculated modes' frequencies follow, in cm⁻¹ at the volume of 0 K, with each one's Grüneisen parameter under an even pressure in brackets. At M: 4 × 29 (−40), 4 × 54 (−11), 4 × 69 (−6.61), 4 × 99 (−3.88), 4 × 108 (−3.23), 4 × 134 (−1.51), 4 × 154 (−1.77), 4 × 176 (−0.31), 4 × 197 (0.42), 4 × 213 (−0.10), 4 × 220 (0.35), 4 × 229 (−0.02), 4 × 242 (−0.10), 4 × 248 (−0.72), 4 × 262 (0.26), 4 × 308 (−0.41), 4 × 321 (−0.51), 4 × 350 (0.93), 4 × 372 (0.78), 4 × 376 (0.93), 4 × 377 (0.83), 4 × 402 (0.71), 4 × 507 (0.43), 4 × 752 (1.08), 4 × 811 (0.97), 4 × 815 (1.08), 4 × 823 (1.08), 4 × 983 (0.88), 4 × 1002 (0.55), 4 × 1051 (0.76).", "In DFT the crystal has no imaginary mode at the wavevectors that were calculated for these numbers, near the volume that zero-point motion gives it. It is stable throughout the zone in the learned potentials PET-OMAD and PET-OMat, on structures that the potentials relaxed and DFT didn't. But in the learned potential PET-MAD, which relaxes the structure in place of DFT, the crystal has an imaginary mode of 24i cm⁻¹ at rest or under a slight strain. None of the distortions that DFT tried, frozen in with nothing relaxed, lowers its energy noticeably. If it has a very soft mode after all, so few wavevectors miss what that adds. Left out are defects, melting and other changes of phase, and any anharmonicity beyond the modes' shift with strain.", "In its harmonic spectrum, by frozen waves, a mode at Γ or on the zone's boundary is too soft, beside the calculation's noise, to be sure of its frequency or that it's real."]}, "run_times": {"this_property": ["The learned potential PET-OMAD, relaxation, and quasi-harmonic phonons in supercells (40-atom unit cell): 2.2 min on 16 vCPUs (AMD EPYC).", "The learned potential PET-MAD, relaxation, and quasi-harmonic phonons in supercells (40-atom unit cell): 3.2 min on 16 vCPUs (AMD EPYC).", "The learned potential PET-OMat, relaxation, and quasi-harmonic phonons in supercells (40-atom unit cell): 3.1 min on 16 vCPUs (AMD EPYC).", "The learned potential PET-MAD, search for soft phonons and shears in small supercells, with nothing relaxed (40-atom unit cell, 4 irreducible q-points): 79 s on 4 vCPUs (AMD EPYC).", "The learned potential PET-OMat, search for soft phonons and shears in small supercells, with nothing relaxed (40-atom unit cell, 4 irreducible q-points): 81 s on 4 vCPUs (AMD EPYC).", "r²SCAN single point, 15 runs: from 25 s (40 atoms, 32 k-points) to 47 s (80 atoms, 2×2×2 k-mesh) on 4 vCPUs (AMD EPYC), summing to 8.5 min.", "r²SCAN single point, 38 runs: from 19 s (80 atoms, 2×2×2 k-mesh) to 67 s (80 atoms, 12 k-points) on 16 vCPUs (AMD EPYC), summing to 29 min.", "Together these used 11 vCPU-hours."]}}